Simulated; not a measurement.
{"formula": "Ba5Ga6H2", "space_group": "P-3c1", "property": "band gap under pressure", "method": {"name": "r²SCAN, from cells of slightly less and more volume with the shape and atoms relaxed, at 0 K", "program": "dft", "known_error": "In our tests of r²SCAN on nine mostly stiff crystals without moments, the gap's dE/d ln V was on average 1.0 eV from the measured one and its dE/dP 7 meV per GPa, though a soft crystal's error per GPa can be many times that."}, "caution": "Some of these results are doubtful; see the notes after them.", "structure": {"cell": {"a": 7.78, "c": 14.472}, "sites": [["Ba", "4d", "1/3", "2/3", 0.018], ["Ba", "6f", 0.3528, 0, 0.25], ["Ga", "12g", 0.0167, 0.2066, 0.9237], ["H", "4d", "1/3", "2/3", 0.2034]], "relaxed_in": "r²SCAN", "starting_structure": "a calculated one from the Materials Project"}, "values": {"gap_slope_with_pressure_meV_per_GPa": -36.2, "gap_slope_with_log_volume_eV": 1.09, "least_direct_gap_slope_with_log_volume_eV": 0.64, "hydrostatic_bulk_modulus_GPa": 30.2}, "ground_state": {"method": "r²SCAN", "program": "dft", "energy_above_hull_meV_per_atom": 0, "band_gap_eV": 0.62, "magnetic_order": "none"}, "notes_on_the_results": {"notes": ["With 2% less and more volume (steps of 0.02 in ln V), and the shape and atoms relaxed, the pressure changes by +0.63 and −0.58 GPa, which is a bulk modulus of 30.2 GPa. Each 1% of volume changes a by 0.29% and c by 0.42%.", "The r²SCAN gap changes by −24 meV when squeezed and by +20 meV when stretched, so dE/d ln V is 1.09 eV and dE/dP is −36.2 meV per GPa.", "The least direct gap changes by −14 meV when squeezed and by +11 meV when stretched, so its dE/d ln V is 0.64 eV and its dE/dP is −21.4 meV per GPa.", "A slope of under 1 eV in the volume is within the method's error, so even its sign is unsure.", "The remaining notes are on the crystal's structure and ground state.", "The crystal's relaxation began in space group P3c1 with 26 atoms in the primitive cell, and ended within 0.03 Å of the higher symmetry of space group P-3c1.", "At its size, the gap in r²SCAN is typically 20 to 40% too narrow, by our tests, and can be under half the real one."]}, "run_times": {"this_property": ["r²SCAN relaxation in a fixed cell, 5 runs (26 atoms, 75 k-points): from 19 s (2 steps) to 44 s (3 steps) on 16 vCPUs (Intel Xeon), summing to 2.5 min.", "r²SCAN single point with band energies, 3 runs (26 atoms, 36 k-points, bands at 17 k-points): 16 to 18 s each on 16 vCPUs, summing to 51 s.", "Together these used 54 vCPU-minutes."]}}